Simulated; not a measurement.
{"formula": "K3BiPu3Se8", "space_group": "R-3m", "property": "Bader charges", "method": {"name": "r²SCAN+rVV10, with Bader's analysis of the density", "program": "our DFT code", "known_error": "In our tests on over 100 crystals, our DFT code's and VASP's mean charges of an element differed by 0.01 e in the median, and by about 0.3 e at most, in perchlorates, where our DFT code's match a calculation with all the electrons."}, "notes": ["Sites are numbered by element in the order of the structure's list, and are given only where an element's atoms differ by 0.05 e or more.", "A Bader charge is not an oxidation state: in a salt it's usually smaller, and in an alloy it also counts how the atoms share the space.", "Our own script averages the atoms' charges, and gives any maximum of the density on a bond between two like atoms of a non-metal or metalloid to those atoms.", "Electrons between the atoms, as in an electride, count as an atom's unless the density has a maximum there.", "The values leave out spin–orbit coupling.", "The remaining notes are on the crystal's structure and ground state.", "A partly filled 5f shell has several states in r²SCAN, and a calculation can end in one that is up to 0.1 eV per atom above the lowest, with another gap and another ranking of the magnetic orders.", "r²SCAN puts the filled 5f levels of plutonium too high and the empty ones too low, which can close a gap.", "r²SCAN+rVV10 can give a metal moments that are too large, or that the real one lacks, and can choose the wrong order."], "caution": "The crystal's structure or ground state is in some doubt; see the notes after the results.", "structure": {"cell": {"a": 8.447, "c": 22.73}, "sites": [["K", "9d", 0.5, 0, 0.5], ["Bi", "3a", 0, 0, 0], ["Pu", "9e", 0.5, 0, 0], ["Se", "6c", 0, 0, 0.2638], ["Se", "18h", 0.1624, 0.8376, 0.5968]], "relaxed_in": "r²SCAN+rVV10", "starting_structure": "a calculated one from the Alexandria database"}, "values": {"mean_charges_e": {"K": 0.81, "Bi": 1.14, "Pu": 1.78, "Se": -1.11}, "charges_of_unlike_sites_e": {"Se1": -1.22, "Se2": -1.08}, "mean_basin_volumes_Å3": {"K": 21.9, "Bi": 24.2, "Pu": 21.1, "Se": 38.6}}, "ground_state": {"method": "r²SCAN+rVV10", "program": "our DFT code", "energy_above_hull_meV_per_atom": 22, "magnetic_order": "antiferromagnetic"}, "notes_on_the_results": {"notes": ["The remaining notes are on the crystal's structure and ground state.", "The ground state's moments on plutonium are the spins alone, without the orbital moments that spin–orbit coupling brings. The real moments on plutonium, and their order, may be quite different, or they may vanish."]}, "run_times": {"this_property": ["Our DFT code, r²SCAN+rVV10 single point with Bader charges (30 atoms, 108 k-points, spin-polarised): 6.2 min on 16 vCPUs (Intel Xeon)."]}}